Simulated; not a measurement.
{"material": "amorphous Sc₀.₈Nb₀.₂O₁.₂₄N₀.₃₁ on 4H-SiC", "family": "amorphous insulators on GaN and silicon carbide", "design": {"channel": "4H-SiC", "host": "Sc", "guest": "Nb", "share": 0.2, "nitrogen": 0.2}, "what": "one cell of amorphous Sc₀.₈Nb₀.₂O₁.₂₄N₀.₃₁", "formula": "Nb8Sc32N12O50", "method": "Quenched from the melt with the learned potential PET-MAD, which also gave the vibrations, and relaxed with its cell in r²SCAN (our DFT code). The gap with vibrations is from one snapshot, so its difference from the gap at rest is noisy. A gap is at Γ. It passes over one filled level for every 20 anions, and up to as many empty ones that are spread over fewer than ten atoms. The optical permittivity is from r²SCAN in VASP.", "check_against_measurements": {"summary": "Barriers for holes were compared with 18 photoemission values from three groups, mostly of simple oxides on GaN. A change of insulator within one group's values was 0.63 eV off, against 1.03 eV for predicting no change, but among the metal oxides alone it was hardly better than predicting no change. Barriers for electrons failed the same check (1.6 eV off, no better than no change), and oxynitrides, the interface's own dipole and the other properties are unchecked.", "properties": {"barrier for holes": {"bar": "missed, with an error in a change of 0.63 eV, where 0.5 was allowed and predicting no change gives 1.03", "least_change_taken_as_resolved": "0.65 eV"}}, "failed": {"barrier for electrons": "an error in a change of 1.63 eV, against a bar of 0.50 and 1.60 for predicting no change"}}, "known_limit": "Against 12 measured cases on GaN and SiC, ten of this method's conduction edges were within about 0.8 eV, as often high as low. MgO's was about 3 eV too low, and that of an oxide of Al and Ti 1.5 eV too high. So a change in the barrier for electrons between insulators was no better than predicting none.", "caveats": ["By our own rule, a cell is partly crystallised if its cations' strongest Bragg peak is over half a perfect crystal's. Glassy ones have 0.15 to 0.4 of it, and some lie between.", "The hybrid's gaps of these glasses can miss those of real films by about 2 eV either way. Silica's is 9.9 eV against a measured 8.9 (Afanas'ev and Stesmans, 2000), and MgO's barriers on GaN are 2.3 eV for holes and 0.1 for electrons, against a measured 1.2 and 2.8 (Supardan and colleagues, 2019)."], "quench_ps": 13.8, "partly_crystallised": false, "gap_ev": {"r2scan": 3.05, "hse06": 3.916, "dielectric_dependent_pbe0": 4.459, "dielectric_dependent_pbe0_with_vibrations": 4.142}, "cations": {"Nb": {"anions_around": 5.625, "median_bond_angstrom": 1.987}, "Sc": {"anions_around": 5.688, "median_bond_angstrom": 2.12}}, "largest_force_left_ev_angstrom": 0.033, "structure_from_learned_potential": {"lattice_angstrom": [[11.234, 0.0, 0.0], [0.0, 11.234, 0.0], [0.0, 0.0, 11.234]], "sites_fractional": [["Sc", 0.2793, 0.4642, 0.1518], ["O", 0.5088, 0.4039, 0.8713], ["Sc", 0.6235, 0.4566, 0.3388], ["N", 0.5856, 0.0657, 0.4494], ["Sc", 0.527, 0.2288, 0.1339], ["O", 0.0176, 0.2966, 0.9144], ["N", 0.4392, 0.0465, 0.6723], ["O", 0.3737, 0.3101, 0.6537], ["O", 0.2109, 0.2874, 0.1179], ["Sc", 0.146, 0.7212, 0.1839], ["Nb", 0.7719, 0.5448, 0.8078], ["Sc", 0.6646, 0.7968, 0.7525], ["O", 0.7601, 0.9459, 0.6717], ["O", 0.9941, 0.8388, 0.1625], ["Nb", 0.9238, 0.1739, 0.8498], ["O", 0.9699, 0.0237, 0.9034], ["O", 0.3511, 0.6216, 0.7496], ["Nb", 0.8168, 0.8382, 0.26], ["Sc", 0.3081, 0.9869, 0.1029], ["O", 0.2623, 0.8069, 0.0811], ["O", 0.7483, 0.5659, 0.4243], ["O", 0.7771, 0.1986, 0.9099], ["Sc", 0.7001, 0.1845, 0.3409], ["Sc", 0.2638, 0.1426, 0.6324], ["Sc", 0.6342, 0.9863, 0.0358], ["O", 0.9443, 0.5038, 0.809], ["Sc", 0.9452, 0.8661, 0.9948], ["Sc", 0.9938, 0.7063, 0.7798], ["O", 0.2373, 0.3868, 0.9052], ["N", 0.8603, 0.7188, 0.916], ["O", 0.321, 0.8716, 0.8164], ["O", 0.8348, 0.6653, 0.1919], ["N", 0.4827, 0.9183, 0.0917], ["O", 0.8392, 0.2106, 0.4485], ["Sc", 0.3814, 0.8655, 0.6459], ["Nb", 0.8841, 0.6016, 0.5311], ["O", 0.6007, 0.9246, 0.8608], ["Nb", 0.2421, 0.2019, 0.2685], ["Sc", 0.0855, 0.4842, 0.9352], ["Sc", 0.2688, 0.7172, 0.9012], ["Sc", 0.9937, 0.1512, 0.4964], ["O", 0.72, 0.4042, 0.7412], ["Sc", 0.1291, 0.8471, 0.5141], ["N", 0.3876, 0.1236, 0.2256], ["O", 0.3242, 0.1992, 0.4592], ["Sc", 0.4306, 0.7489, 0.1442], ["Sc", 0.3605, 0.673, 0.397], ["Sc", 0.621, 0.2613, 0.8325], ["Sc", 0.2182, 0.6129, 0.6295], ["O", 0.2907, 0.6261, 0.2424], ["N", 0.6394, 0.183, 0.67], ["O", 0.836, 0.7748, 0.4302], ["O", 0.5433, 0.1503, 0.9607], ["O", 0.9144, 0.2129, 0.6864], ["N", 0.0356, 0.6744, 0.5599], ["O", 0.1393, 0.617, 0.8253], ["O", 0.5257, 0.6097, 0.3797], ["O", 0.6369, 0.6426, 0.8467], ["N", 0.5629, 0.8222, 0.5991], ["N", 0.4633, 0.4103, 0.1313], ["O", 0.1024, 0.1431, 0.3568], ["O", 0.9082, 0.4375, 0.5672], ["Sc", 0.7541, 0.3037, 0.581], ["Nb", 0.7584, 0.6655, 0.0468], ["O", 0.2964, 0.0734, 0.9493], ["Sc", 0.1421, 0.9593, 0.7972], ["O", 0.1178, 0.2573, 0.5671], ["O", 0.1211, 0.561, 0.0873], ["Sc", 0.884, 0.8737, 0.5799], ["Sc", 0.4443, 0.0142, 0.8628], ["O", 0.0193, 0.8666, 0.6948], ["O", 0.2515, 0.3697, 0.3171], ["O", 0.6613, 0.3166, 0.2264], ["O", 0.1479, 0.1417, 0.7823], ["O", 0.157, 0.0616, 0.1614], ["O", 0.304, 0.5352, 0.4956], ["O", 0.1441, 0.8334, 0.3369], ["O", 0.2841, 0.7618, 0.5402], ["O", 0.994, 0.9728, 0.4809], ["O", 0.5923, 0.6558, 0.0981], ["Sc", 0.2555, 0.3679, 0.5032], ["Sc", 0.0536, 0.9801, 0.2808], ["O", 0.0936, 0.8202, 0.9084], ["N", 0.6187, 0.3285, 0.4609], ["O", 0.8659, 0.9916, 0.2809], ["N", 0.8082, 0.6699, 0.6714], ["Sc", 0.6388, 0.7254, 0.4473], ["O", 0.1826, 0.4442, 0.6695], ["Sc", 0.0287, 0.3687, 0.682], ["Sc", 0.5123, 0.9775, 0.2845], ["Sc", 0.1938, 0.221, 0.9501], ["Nb", 0.5123, 0.5136, 0.011], ["N", 0.3734, 0.5982, 0.0038], ["O", 0.7542, 0.5058, 0.9841], ["O", 0.636, 0.0858, 0.1927], ["O", 0.7659, 0.8603, 0.0842], ["Nb", 0.6048, 0.0175, 0.6097], ["O", 0.4163, 0.8273, 0.3103], ["O", 0.2157, 0.9713, 0.6194], ["Sc", 0.3528, 0.4432, 0.7799], ["Sc", 0.4928, 0.2271, 0.537], ["O", 0.6561, 0.8415, 0.3025]]}, "structure_after_r2scan": {"lattice_angstrom": [[11.504, 0.04, 0.162], [0.04, 11.047, 0.027], [0.162, 0.027, 11.116]], "sites_fractional": [["Sc", 0.2863, 0.4712, 0.1444], ["O", 0.5056, 0.4071, 0.8576], ["Sc", 0.6339, 0.4545, 0.3394], ["N", 0.5805, 0.0644, 0.4476], ["Sc", 0.5276, 0.2286, 0.1341], ["O", 0.017, 0.2952, 0.9271], ["N", 0.4357, 0.0366, 0.6736], ["O", 0.3714, 0.3101, 0.6573], ["O", 0.2079, 0.3024, 0.1238], ["Sc", 0.149, 0.7277, 0.1868], ["Nb", 0.7784, 0.542, 0.8111], ["Sc", 0.6654, 0.7921, 0.7501], ["O", 0.7536, 0.938, 0.6589], ["O", 0.9879, 0.8362, 0.1705], ["Nb", 0.9236, 0.1762, 0.8585], ["O", 0.9621, 0.0203, 0.9092], ["O", 0.3437, 0.6468, 0.7405], ["Nb", 0.8143, 0.8435, 0.2617], ["Sc", 0.3078, 0.9934, 0.1041], ["O", 0.2614, 0.8116, 0.0801], ["O", 0.7521, 0.5622, 0.4296], ["O", 0.7775, 0.2024, 0.913], ["Sc", 0.7037, 0.177, 0.3384], ["Sc", 0.2666, 0.1366, 0.6382], ["Sc", 0.6325, 0.9866, 0.0314], ["O", 0.9471, 0.4989, 0.8122], ["Sc", 0.9402, 0.8616, 1.0], ["Sc", 0.9908, 0.7031, 0.7828], ["O", 0.236, 0.3863, 0.9039], ["N", 0.8579, 0.7123, 0.919], ["O", 0.3105, 0.879, 0.8286], ["O", 0.8241, 0.6622, 0.1958], ["N", 0.4787, 0.9213, 0.0844], ["O", 0.84, 0.2059, 0.448], ["Sc", 0.38, 0.8404, 0.6578], ["Nb", 0.8895, 0.6007, 0.5266], ["O", 0.5993, 0.9201, 0.8568], ["Nb", 0.2428, 0.2107, 0.2701], ["Sc", 0.0873, 0.4818, 0.9369], ["Sc", 0.257, 0.7191, 0.9062], ["Sc", 0.9943, 0.1548, 0.4984], ["O", 0.7282, 0.4003, 0.7429], ["Sc", 0.134, 0.855, 0.5055], ["N", 0.3826, 0.1252, 0.2269], ["O", 0.326, 0.1955, 0.4645], ["Sc", 0.428, 0.7512, 0.1369], ["Sc", 0.3695, 0.6667, 0.3955], ["Sc", 0.6232, 0.2609, 0.8321], ["Sc", 0.2119, 0.6167, 0.6254], ["O", 0.2911, 0.6293, 0.243], ["N", 0.6351, 0.1781, 0.6698], ["O", 0.8384, 0.7734, 0.427], ["O", 0.5511, 0.1494, 0.9617], ["O", 0.919, 0.2114, 0.6915], ["N", 0.0375, 0.6785, 0.5469], ["O", 0.1379, 0.6155, 0.8201], ["O", 0.5334, 0.6046, 0.3799], ["O", 0.6389, 0.6351, 0.8458], ["N", 0.5593, 0.813, 0.6014], ["N", 0.4648, 0.4098, 0.1209], ["O", 0.1028, 0.1497, 0.3535], ["O", 0.9173, 0.4345, 0.5623], ["Sc", 0.7538, 0.2994, 0.5804], ["Nb", 0.753, 0.6632, 0.0507], ["O", 0.3163, 0.0962, 0.9582], ["Sc", 0.133, 0.9554, 0.797], ["O", 0.1213, 0.2521, 0.5715], ["O", 0.131, 0.5723, 0.0804], ["Sc", 0.8879, 0.8707, 0.5782], ["Sc", 0.4435, 0.0105, 0.8652], ["O", 0.0141, 0.8653, 0.6969], ["O", 0.262, 0.3751, 0.3212], ["O", 0.6607, 0.3128, 0.2251], ["O", 0.1485, 0.1367, 0.7943], ["O", 0.1515, 0.0726, 0.1437], ["O", 0.3135, 0.5331, 0.5038], ["O", 0.1527, 0.8564, 0.326], ["O", 0.2844, 0.7645, 0.5304], ["O", 0.9946, 0.975, 0.4766], ["O", 0.5871, 0.6581, 0.0931], ["Sc", 0.2591, 0.3649, 0.509], ["Sc", 0.0486, 0.9916, 0.2715], ["O", 0.0867, 0.815, 0.9133], ["N", 0.6233, 0.3248, 0.4626], ["O", 0.8597, 0.0015, 0.2785], ["N", 0.816, 0.6671, 0.6728], ["Sc", 0.6416, 0.7202, 0.449], ["O", 0.1814, 0.445, 0.6697], ["Sc", 0.0306, 0.3683, 0.6814], ["Sc", 0.5088, 0.9771, 0.2866], ["Sc", 0.1901, 0.2166, 0.9631], ["Nb", 0.5128, 0.5162, 0.9992], ["N", 0.3748, 0.5995, 0.995], ["O", 0.7489, 0.5004, 0.9883], ["O", 0.6315, 0.0814, 0.1919], ["O", 0.7646, 0.8615, 0.0853], ["Nb", 0.5959, 0.0091, 0.6071], ["O", 0.4222, 0.8223, 0.306], ["O", 0.2113, 0.9676, 0.6242], ["Sc", 0.3494, 0.4482, 0.7778], ["Sc", 0.494, 0.2277, 0.5399], ["O", 0.6571, 0.8443, 0.3089]]}, "run_times": ["r²SCAN and HSE06 on the channel's crystal in our DFT code (8 atoms): 8 s on 16 vCPUs (Intel Xeon).", "melt, quench and vibrations of the glass with PET-MAD, 6 runs (102 atoms): 1,617 to 5,100 s each on 4 vCPUs (AMD EPYC).", "r²SCAN relaxation of the glass in our DFT code, 6 runs (102 atoms): 180 to 276 s each on 16 vCPUs (AMD EPYC, Intel Xeon).", "levels of the glass in our DFT code, once with HSE06 and twice with dielectric-dependent PBE0, 6 runs (102 atoms): 249 to 385 s each on 16 vCPUs (AMD EPYC, Intel Xeon).", "melt and quench of the insulator on the channel with PET-MAD, 10 runs (281 atoms): 1,028 to 2,969 s each on 16 vCPUs (AMD EPYC).", "r²SCAN relaxation of the stack in our DFT code, 10 runs (377 atoms): 143 to 460 s each on 16 vCPUs (AMD EPYC, Intel Xeon)."]}